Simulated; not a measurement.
{"property": "binding of a point defect to a dislocation", "host": "Si", "host_structure": "diamond-cubic", "dislocation": "perfect 60° dislocation", "burgers_vector": "1/2⟨110⟩, 3.85 Å long", "line": "⟨110⟩", "glide_plane": "{111}", "form": "glide set, with a 5/7 ring and its core atoms paired along the line (rings as seen along the line)", "defect": "interstitial Be", "series": ["Interstitials at the perfect 60° dislocation (glide set) in Si, by defect", "Interstitial Be at the dislocations of Si, by dislocation", "Interstitial Be at the perfect 60° dislocation (glide set) in diamond-cubic elements, by host"], "definition": "The defect's energy in the perfect crystal less that at its best place found at the core, each over the same cell without it, so that a positive value means attraction. The defect is defined by the atoms added and removed, and may take any shape. The main value has the Fermi level at the middle of each method's own gap, and on each side the charge that HSE06 makes stable there, among those found. The cores' own bands keep their filling.", "cell": "A periodic cell of 576 atoms, 15.4 Å long along the line, has two straight dislocations of opposite sign. Each lies 18 Å from the nearest other, and the cell was strained to cancel its mean stress, except along the line. They were begun undissociated, and the cell is too small for widely split partials. One dislocation takes the defect.", "method": "Plane-wave PAW DFT in our DFT code, at 0 K, with no vibrations or spin–orbit coupling. Every run has a cutoff of 330 eV (the middle of its fade, and below the program's default for many elements) and Gaussian smearing of 0.01 eV. r²SCAN relaxed the structures, at its own lattice. The values in HSE06 and a dielectric-dependent r²SCAN hybrid (8.5% exact exchange, which is 1/ε∞ in r²SCAN) are single points on those. Each supercell's energy follows our DFT code's search for lower electronic states, magnetic ones included. The reference is a perfect supercell of 576 atoms with the same length along the line. Forces are under 0.02 eV/Å, at the k-point (¼, ¼, ¼). Charged cells have Kumagai and Oba's correction, with r²SCAN's static permittivity (a mean of 11.7), and the two cells are aligned by the potential at the atoms farthest from the cores. A charge counts only where our own test finds its carriers bound to the defect, and not spread through the cell or along a core. A carrier that only a hybrid's own relaxation would trap is missed.", "search": "At the core the learned potential PET-MAD made 96 relaxations, from unlike hollows and other places and from random leaps. At each charge of the main search another learned potential relaxed 76 starts. In 104 more in all, the interstitial had changed places with a near atom. DFT relaxed 12 structures: the lowest of those, and at other charges its own lowest. The perfect crystal was searched likewise, with 10 in DFT.", "known_errors": "This kind of calculation missed its small check against measurements. In Si, r²SCAN binds neutral O 44% and neutral B 90% more strongly than measured, and neutral Au 53% more weakly, though measurements average over sites. A weaker check of sites, mostly against images of nitride alloys, passed with 9 of 10: in eight cases in GaN, AlN and diamond (four from one experiment) r²SCAN puts the solute on the observed side of the core, as its size alone would, and in GaN it picks the dislocation that gathers more Al, but not the one that gathers more Mg. Binding energies in other hosts, and the charge levels, are unchecked. In 15 repeats, a cell with 1.8 times the atoms changed r²SCAN's binding by 0.025 eV (3%) on average, and by up to 0.08 eV (20%) for a charged dopant in GaAs. In 5, a longer line changed it by 0.016 eV (1%) on average. In 29 random cases, two searches from different seeds, one twice as wide and neither with exchanges of atoms, gave main values within 0.05 eV in 25. For a vacancy and an interstitial in SiC they differed by 0.6 and 0.7 eV (19 and 66%). In 6 cases the energy at some charge differed by over 0.1 eV, so the other charges and the levels are less sure. On 67 bindings in 14 semiconductors, r²SCAN in VASP differed by 0.024 eV (2%) on average, and at most by 0.18 eV (43%), for Cu in InP. That leaves out five in which VASP ended in another spin state, and those in which it gave no value. In 58 tests of r²SCAN, PBEsol and RPBE on small cells, these settings gave forces within 0.5% of those at 600 eV with the default cores.", "doubts": ["Some of these results are doubtful; see the notes after them."], "charge": {"at_the_core": 0, "in_the_perfect_crystal": 1}, "binding_energy_eV": {"r²SCAN": 1.35, "HSE06": 1.39, "dielectric-dependent r²SCAN hybrid": 1.37}, "agreement": "All find attraction. They span 0.04 eV, or 3% of their mean size.", "by_charge": {"+2": {"r²SCAN at the core": "7 Si at 2.20–2.52 Å, 0.0 μB, and metastable, as freeing carriers to a band gains 0.17 eV", "r²SCAN in the perfect crystal": "10 Si at 2.40–2.76 Å, 0.0 μB"}, "+1": {"r²SCAN at the core": "7 Si at 2.20–2.57 Å, 1.0 μB, and metastable, as freeing carriers to a band gains 0.21 eV", "r²SCAN in the perfect crystal": "6 Si at 2.29–2.30 Å, 1.0 μB"}, "0": {"r²SCAN at the core": "4 Si at 2.17–2.36 Å, 0.0 μB", "r²SCAN in the perfect crystal": "10 Si at 2.39–2.74 Å, 0.0 μB", "binding_eV": {"r²SCAN": 1.51, "HSE06": 1.7}}, "−2": {"r²SCAN at the core": "leaves electrons in a band", "r²SCAN in the perfect crystal": "leaves electrons in a band"}}, "charge_levels": {"about": "Transitions between the charges that count, in eV above the perfect crystal's valence edge, so with no shallow, hydrogen-like ones. HSE06 has only the charges that r²SCAN makes stable in or near its gap, at the core or in the crystal. The core's are given only within the window in which the clean core stays neutral, as judged by the clean array's bands and by opening a bond to trap two carriers.", "r²SCAN": {"crystal's_gap": 0.77, "in_the_perfect_crystal": {"+2/+1": 0.14, "+1/0": 0.55}, "window": [0.21, 0.34], "at_the_core": "none found", "binding_eV_with_the_Fermi_level_at_the_window's_ends": [1.17, 1.3]}, "HSE06": {"crystal's_gap": 1.15, "in_the_perfect_crystal": {"+2/+1": 0.42, "+1/0": 0.89}, "window": [0.23, 0.73], "at_the_core": "none found", "binding_eV_with_the_Fermi_level_at_the_window's_ends": [0.86, 1.54]}}, "by_place": {"about": "r²SCAN's binding at each unlike place that it relaxed, with the charge +2 there and in the perfect crystal. It leaves out 2 where the defect didn't hold that charge or the other dislocation changed, which may be lower.", "columns": ["x from the core's middle (Å)", "y", "the clean site's volume (% over the crystal's)", "nearest atoms", "binding (eV)"], "rows": [[-1.8, 1.4, -1.6, "7 Si at 2.20–2.52 Å", 0.66], [3.1, 1.9, -4.1, "8 Si at 2.25–2.81 Å", 0.54], [0.9, 1.2, -0.4, "7 Si at 2.26–2.52 Å", 0.48], [3.8, 0.8, -0.8, "9 Si at 2.32–2.86 Å", 0.47]]}, "structures_in_r²SCAN": {"about": "Of the main states. Atoms are given in Å from the guest, with z along the line, and at the core y normal to {111}. The crystal's nearest neighbours are 2.36 Å apart. An interstitial's clean site is the six nearest atoms of the clean cell. A Löwdin charge depends on its basis, and suits only a comparison of the two places.", "clean_core": {"period_ang": 7.7, "in_7.70_ang_of_line": {"rings_of_3_4_5_or_7_atoms": {"5": 5, "7": 6}, "atoms_without_their_four_usual_neighbours": {}}, "shortest_and_longest_bonds_ang": {"Si–Si": [2.28, 2.54]}, "least_and_greatest_bond_angle_deg": [91, 138]}, "at_the_core": {"ang_from_the_core's_middle": 0.6, "side": "level with its middle", "clean_site's_Voronoi_volume_percent_over_the_crystal's": 0.4, "electron's_potential_energy_at_the_clean_site_over_the_far_atoms'_eV": 0.08, "nearest_atoms": "4 Si at 2.17–2.36 Å", "host_atoms_that_moved_over_0.3_bonds": 1, "Lowdin_charge_e": 1.35, "moment_added_to_the_cell_muB": 0.0, "atoms": ["Be 0.00 0.00 0.00", "Si 0.05 0.10 2.17", "Si 0.14 0.00 -2.19", "Si 2.18 0.04 -0.67", "Si -1.82 -0.95 -1.18", "Si -0.36 2.29 -1.82", "Si -3.07 -0.19 0.68", "Si -0.39 2.37 2.09", "Si -1.42 3.07 0.14", "Si -1.91 -0.97 2.67", "Si 3.12 -0.96 1.24", "Si 2.70 2.30 -0.28", "Si -1.28 -3.28 -1.01", "Si 2.18 0.03 3.16", "Si 1.72 3.17 1.70", "Si 0.02 -3.95 0.97", "Si -3.50 2.13 0.35", "Si 3.01 -0.92 -2.67", "Si 1.74 3.15 -2.18"]}, "in_the_perfect_crystal": {"nearest_atoms": "6 Si at 2.29–2.30 Å", "host_atoms_that_moved_over_0.3_bonds": 0, "Lowdin_charge_e": 1.52, "moment_added_to_the_cell_muB": 1.0, "guest's_Hirshfeld_moment_muB": 0.21, "charge_correction_eV": 0.07, "atoms": ["Be 0.00 0.00 0.00", "Si -1.17 1.97 0.00", "Si -0.04 -1.21 -1.95", "Si -0.04 -1.21 1.95", "Si 1.18 -1.97 0.00", "Si 0.05 1.21 -1.95", "Si 0.05 1.21 1.95", "Si -3.35 -1.18 0.00", "Si 3.36 1.19 0.00", "Si -3.38 1.17 0.00", "Si -2.26 -1.98 -1.93", "Si -2.27 -1.98 1.93", "Si 2.27 1.99 1.93", "Si 2.27 1.99 -1.93", "Si 3.39 -1.17 0.00"]}}, "notes_on_the_results": {"doubts": ["In r²SCAN the clean cell would itself take up charge at that Fermi level, so the neutral line isn't the true reference there."]}, "run_times": ["r²SCAN relaxation of the host alone in the dipole's cell, with a search for lower electronic states, in our DFT code (576 atoms): 521 s on 32 vCPUs (Intel Xeon).", "a search of a defect's sites and shapes, with the learned potential PET-MAD, 2 runs (576 atoms): 222 to 387 s each on 16 vCPUs (Intel Xeon).", "r²SCAN relaxation of the defect in the dipole's cell, with a search for lower electronic states, in our DFT code, 12 runs (577 atoms): 27 to 73 s each on one H100.", "relaxations with a learned potential, and not DFT, 13 runs (577 atoms): 4 to 21 s each on one shared H100.", "r²SCAN relaxation of the host after the guest has left, in the dipole's cell, with a search for lower electronic states, in our DFT code (576 atoms): 33 s on one H100.", "HSE06 single point of the defect in the dipole's cell, with a search for lower electronic states, in our DFT code, 2 runs (577 atoms): 47 s each on one H100.", "HSE06 single point of the host alone in the dipole's cell, with a search for lower electronic states, in our DFT code (576 atoms): 46 s on one H200.", "r²SCAN relaxation of carriers that the clean core traps, in the dipole's cell, with a search for lower electronic states, in our DFT code, 2 runs (576 atoms): 480 to 506 s each on 32 vCPUs (AMD EPYC).", "dielectric-dependent r²SCAN hybrid single point of the defect in the dipole's cell, with a search for lower electronic states, in our DFT code (577 atoms): 61 s on one H100.", "dielectric-dependent r²SCAN hybrid single point of the host alone in the dipole's cell, with a search for lower electronic states, in our DFT code (576 atoms): 60 s on one H200.", "r²SCAN relaxation of the host alone in the perfect supercell, with a search for lower electronic states, in our DFT code (576 atoms): 321 s on 32 vCPUs (AMD EPYC).", "r²SCAN relaxation of the defect in the perfect supercell, with a search for lower electronic states, in our DFT code, 10 runs (577 atoms): 25 to 111 s each on one H100.", "HSE06 single point of the defect in the perfect supercell, with a search for lower electronic states, in our DFT code, 3 runs (577 atoms): 46 to 51 s each on one H100.", "HSE06 single point of the host alone in the perfect supercell, with a search for lower electronic states, in our DFT code (576 atoms): 47 s on one H100.", "dielectric-dependent r²SCAN hybrid single point of the defect in the perfect supercell, with a search for lower electronic states, in our DFT code (577 atoms): 67 s on one H100.", "dielectric-dependent r²SCAN hybrid single point of the host alone in the perfect supercell, with a search for lower electronic states, in our DFT code (576 atoms): 56 s on one H200."]}